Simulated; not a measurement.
{"formula": "AgH4F5", "space_group": "I4_1/a", "property": "relaxed structure and formation energy", "method": {"name": "r²SCAN", "program": "dft", "known_error": "On oxides and halides in our tests, it missed measured formation enthalpies by 0.07 eV per atom and volumes by 1% on average. Its competing phases and elements may have used any of our builds. Put on one zero, their energies agreed within 0.13 meV per atom in nine of ten, but about one magnetic run in fifty ended in another state."}, "notes": ["A learned potential took the relaxation's first steps, and DFT finished it. No distortion of lower symmetry was looked for, except any that an order of spins or orbitals brings, so the crystal may be unstable against one.", "The hull is built from a list of measured and predicted phases of these elements, in the same method. Most of those were relaxed by a learned potential and then loosely by DFT, which in a few left the potential's cell as it was.", "In our tests the cohesive energies of 22 transition metals missed by 0.4 eV per atom on average, and a compound carries its elements' errors in proportion.", "The formation energy leaves out zero-point energy, which matters with so much hydrogen.", "A label such as F1 counts that element's sites, in the structure's order.", "The formation energy is relative to fcc Ag, H₂ molecules and F₂ molecules.", "Our list of phases has no other structure of this formula, so none was compared.", "r²SCAN puts Cu's and Ag's filled d levels too high, so such a compound's gap is typically 1 to 2 eV too narrow, and can close."], "values": {"formation_energy_eV_per_atom": -1.572, "energy_above_hull_meV_per_atom": 1, "cohesive_energy_eV_per_atom": 3.23, "band_gap_eV": 3.5, "gap_is_direct": true, "least_direct_gap_eV": 3.5, "density_g_per_cm3": 3.15, "volume_Å3_per_atom": 10.92, "magnetic_order": "none", "dimensions_of_bonding": 3, "is_polar": false, "nearest_neighbours_Å": {"H–F": 0.97, "Ag–F": 2.56}, "neighbours": {"Ag": "8 F (4 at 2.56 and 4 at 2.57 Å) [distorted AgF₈ cube]", "H": "1 F at 0.97 Å, facing 1 F at 1.46 Å (F–H···F 178°)", "F1": "4 H at 1.46 Å", "F2": "1 H at 0.97 Å and 2 Ag at 2.56 and 2.57 Å (Ag–F–Ag 113°)"}, "lowest_mixture_of_other_formulas": [{"formula": "AgH3F4", "space_group": "R-3c", "share_of_atoms": 0.8, "formation_energy_eV_per_atom": -1.554, "structure_is_by_analogy": true}, {"formula": "HF", "space_group": "Cmc2_1", "share_of_atoms": 0.2, "formation_energy_eV_per_atom": -1.647, "structure_is_from": "our own calculations"}], "energy_above_that_mixture_meV_per_atom": 1}, "structure": {"origin_choice": 2, "cell": {"a": 5.989, "c": 12.173}, "sites": [["Ag", "4a", 0, 0.25, 0.125], ["H", "16f", 0.1237, 0.0874, 0.6898], ["F", "4b", 0, 0.25, 0.625], ["F", "16f", 0.2115, 0.4813, 0.2679]], "relaxed_in": "r²SCAN", "before_relaxation": {"source": "a guess, made by putting other elements into another crystal's structure, and relaxing or resizing it with learned potentials", "space_group": "I4_1/a", "origin_choice": 2, "cell": {"a": 5.978, "c": 12.208}, "sites": [["Ag", "4a", 0, 0.25, 0.125], ["H", "16f", 0.1229, 0.0864, 0.6903], ["F", "4b", 0, 0.25, 0.625], ["F", "16f", 0.211, 0.4799, 0.2676]]}}, "notes_on_the_results": {"notes": ["Through its 8 F, Ag shares edges with 4 Ag.", "The relaxed crystal is itself among the listed phases, one built by analogy with a form of KH₄F₅.", "No moments survive from a start with parallel spins.", "The band gap is direct, at Γ."]}, "run_times": {"relaxation_and_ground_state": ["The learned potential PET-MAD, first guess at the structure, which DFT may not use (20 atoms): 6 s on 4 vCPUs (AMD EPYC).", "r²SCAN single point (20 atoms, 4×4×4 k-mesh, spin-polarised): 15 s on 4 vCPUs (Intel Xeon).", "r²SCAN relaxation, 2 runs (20 atoms): 7 s (4×4×4 k-mesh, 7 steps) and 7 s (200 k-points, 2 steps) on 16 vCPUs (Intel Xeon).", "r²SCAN single point with band energies (20 atoms, 4×4×4 k-mesh, bands at 62 k-points): 7 s on 16 vCPUs (Intel Xeon).", "r²SCAN single point with band energies (20 atoms, 4×4×4 k-mesh, bands at 3 k-points): 11 s on 4 vCPUs (Intel Xeon).", "Together these used 7.7 vCPU-minutes."]}}